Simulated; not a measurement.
{"formula": "AgCuIn2Se4", "space_group": "I-4", "property": "surface energy and band edges", "of": {"face": "(1 0 1)", "terminations": ["Se, with In at 0.69 Å beneath it as cut", "Cu, with Se at 0.61 Å and Ag at 1.32 Å beneath it as cut"]}, "method": {"name": "r²SCAN+rVV10 on a slab, with HSE06 for the band edges that are marked so", "program": "dft", "known_error": "In our tests on ten faces, ionisation energies were on average 0.4 eV off in HSE06 and 0.8 in r²SCAN, and up to 1.1 and 1.7 too low (MgO), and seven faces' affinities 0.3 and 0.4 eV off on average, and up to 0.9 and 1.2; the surface energy is untested."}, "notes": ["Those differ slightly, which adds to the error of any difference between the runs, and can by itself fail a check.", "The cut breaks 5.1 Cu–Se (2.41 Å), 2.6 Ag–Se (2.62 Å) and 2.6 In–Se (2.60 Å) bonds per nm², for the two new faces together.", "The slab's two sides differ, so its energy and stress are their means, and any pair of numbers is in the order of the terminations.", "The slab is bare and stoichiometric. A learned potential (PET-OMat) chose its cut and starting positions, from which r²SCAN+rVV10 relaxed it, with its middle held. A reconstruction may have been missed.", "The remaining notes are on the crystal's structure and ground state.", "r²SCAN+rVV10 puts Cu's and Ag's filled d levels too high, so such a compound's gap is typically 0.6 to 1.1 eV too narrow, and can close."], "caution": "Some of these results are doubtful; see the notes after them.", "structure": {"cell": {"a": 5.911, "c": 11.831}, "sites": [["Ag", "2a", 0, 0, 0], ["Cu", "2c", 0, 0.5, 0.25], ["In", "2b", 0, 0, 0.5], ["In", "2d", 0, 0.5, 0.75], ["Se", "8g", 0.2338, 0.263, 0.3678]], "relaxed_in": "r²SCAN+rVV10", "starting_structure": "a calculated one from the Materials Project", "slab": {"atoms": 32, "thickness_A": 21.2, "surface_cell": {"a": 5.91, "b": 7.24, "gamma": 114.1}}}, "values": {"mean_surface_energy_J_per_m2": 0.5, "ionisation_energy_eV": [5.37, 5.31], "electron_affinity_eV": [5.26, 5.2], "ionisation_energy_hse06_eV": [5.84, 5.78], "electron_affinity_hse06_eV": [5.02, 4.96], "mean_tensile_surface_stress_averaged_over_directions_N_per_m": 0.2, "outer_atoms_move_out_from_slab_middle_A": [{"Se": -0.03}, {"Cu": -1.05}]}, "ground_state": {"method": "r²SCAN+rVV10", "program": "dft", "energy_above_hull_meV_per_atom": 4, "magnetic_order": "none"}, "notes_on_the_results": {"notes": ["Relaxing moves Cu atoms by up to 1.2 Å, so the values are of a face that has rearranged, and may no longer end as it was cut.", "Another cut of this face gives 0.51 J/m², as the mean of its two sides."]}, "run_times": {"this_property": ["The learned potential PET-OMat, first guess at the structure, which DFT may not use (8 atoms): 10 s on 4 vCPUs (AMD EPYC).", "The learned potential PET-OMat, screening and relaxations of candidate slabs, 3 runs (at most 128 atoms): from 89 s (1 face) to 6.2 min (14 faces) on 16 vCPUs (AMD EPYC), summing to 9.5 min.", "r²SCAN+rVV10 single point, 26 runs: from 12 s (16 atoms, 90 k-points) to 3.4 min (64 atoms, 50 k-points, cell with vacuum) on 16 vCPUs (AMD EPYC), summing to 29 min.", "r²SCAN+rVV10 single point, 2 runs (8 atoms): 28 s (144 k-points) and 29 s (140 k-points) on 4 vCPUs (AMD EPYC).", "r²SCAN+rVV10 relaxation in a fixed cell, 10 runs (cell with vacuum): from 51 s (24 atoms, 16 k-points, 5 steps) to 3.5 min (64 atoms, 8 k-points, 8 steps) on 16 vCPUs (AMD EPYC), summing to 18 min.", "r²SCAN+rVV10 single point with band energies, 5 runs (cell with vacuum): from 69 s (32 atoms, 20 k-points, bands at 29 k-points) to 4.4 min (64 atoms, 15 k-points, bands at 22 k-points) on 16 vCPUs (AMD EPYC), summing to 13 min.", "r²SCAN+rVV10 single point with band energies, 2 runs (8 atoms, bands at 1 k-point): 9 s (75 k-points) and 12 s (5×5×5 k-mesh) on 4 vCPUs (AMD EPYC).", "HSE06 single point (8 atoms, 75 k-points): 21 s on 16 vCPUs (AMD EPYC).", "HSE06 single point, 4 runs: from 52 s (8 atoms, 75 k-points) to 12 min (24 atoms, 9 k-points, cell with vacuum) on 16 vCPUs (AMD EPYC), summing to 34 min.", "HSE06 single point, 2 runs (48 atoms, cell with vacuum): 30 min (4 k-points) and 39 min (6 k-points) on 32 vCPUs (AMD EPYC).", "HSE06 single point with band energies (8 atoms, 75 k-points, bands at 3 k-points): 45 s on 16 vCPUs (AMD EPYC).", "Together these used 65 vCPU-hours.", "These runs were for 5 cuts of its faces together."]}}